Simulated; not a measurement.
{"step": "CH2CC* → CHCC* + H*", "face": "NiSi₂(111)", "about": "Part of a network of reactions for the thermal atomic layer deposition of NiSi2 on itself. The slab was cut from the crystal at rev-vdW-DF2's lattice (a = 5.437 Å), and is 10.9 Å thick, with its lowest 50% of atoms held and Si outermost. In rev-vdW-DF2 it had the lowest surface energy of 18 endings of 9 low-index faces that aren't polar, each in its smallest cell, at chemical potentials midway between those of the film's equilibria with its two neighbouring solids. In rev-vdW-DF2's tests of this slab with Cl, CO and an adatom, a finer k-mesh than the energies' moved an energy of adsorption by up to 0.02 eV (2.5%), a wider cell (where the site was the same) by 0.009 eV (1.1%), and more held layers by 0.01 eV (1.2%), where the percentages are of those energies' mean size.", "method": "Plane-wave PAW DFT in our DFT code. rev-vdW-DF2 made the structures and vibrations, from starts that learned potentials proposed, and r²SCAN+rVV10, optB88-vdW and RPBE are single points on those structures. optB88-vdW is close kin to rev-vdW-DF2, so their agreement shows little, and RPBE has no dispersion, so it binds large fragments too weakly. A star marks what is adsorbed. Each fragment is alone in its cell on a clean face, where a film that grows is crowded and rough. Energies are electronic, with no zero-point energy unless they say so. The slab is Ni36Si72, with its lowest 54 atoms held, in a cell of 1.15 nm² by 27.5 Å, with a dipole correction. Its k-mesh is 2×2 shifted for structures and 3×3 shifted for energies, which are extrapolated from a Gaussian smearing of 0.2 eV. Each energy had a search for lower electronic states. rev-vdW-DF2's also tested for a magnet, and the other methods have spin only where it found one. Wavenumbers are with the slab held still, so by the reduced mass the stretch of a bond to one of its atoms is too low, by up to about half where that atom is much the lighter. Reactants and products are each at their lowest found, and apart, from runs that aren't among those timed here. Atoms count as bonded within 1.22 times the sum of their covalent radii plus 0.1 Å, and hollows of different stacking aren't told apart.", "search": "The learned potential PET-MAD began 18 scans and 40 guesses with the bonds half made, and refined the lowest, which it also tried at 24 other places. Another learned potential climbed from 32 copies of the lowest tops. DFT tried 4 of the lowest paths, and a lower one may exist. Moves between sites and conformers are taken to be faster than the step. One calculator jumped between all these structures, which is the likely cause of any warning on its trajectory's energy.", "known_errors": ["Against 15 barriers of small molecules on Ru, Rh, Ir and NiAl, derived from measurements (three are those of functionals that match molecular beams, one of them RPBE), the mean absolute error was 0.41 eV (46% of the mean size) in rev-vdW-DF2, 0.50 (55%) in r²SCAN+rVV10, 0.35 (39%) in optB88-vdW and 0.16 (18%) in RPBE. On average rev-vdW-DF2 put the 7 from the gas 0.56 eV (77%) too low, the 5 splittings on the surface 0.29 eV (31%) too low and the 3 recombinations 0.28 eV (22%) too high. In rev-vdW-DF2, 29 differences between them of over 0.2 eV (0.87 on average) were 58% off, and 86% had the right sign. So rev-vdW-DF2 missed our pass mark (0.2 eV and 25%, with differences under 50% off and 85% right in sign). RPBE met it. Trends between faces are barely tested. No measured case had a halogen, a precursor or a large ligand, or was on Mo or a silicide.", "A random 162 steps were searched again on PET-MAD alone, about three times as hard and from another seed. In rev-vdW-DF2 its top was over 0.1 eV lower (about 14% of a typical barrier) in 24, and that much higher in 11. Only 10 of the lower ones were converged saddles that lead to the products, and those were at most 0.5 eV lower.", "As a test of the program alone, VASP made r²SCAN+rVV10 single points on the same structures for 1099 steps of smaller fragments without spin. Its barriers differed from our DFT code's by a mean 0.004 eV (0.6% of their mean size), and by at most 0.03."], "outcome": "The top is a saddle that was converged on DFT's forces, with a negative curvature along its mode. DFT relaxations from its two sides gave the structures before and after it. Those could stop at 0.05 eV/Å, so either may be a shelf and no true minimum.", "top_above_the_reactants_eV": {"rev-vdW-DF2": 1.6, "r²SCAN+rVV10": 1.71, "optB88-vdW": 1.61, "RPBE": 1.71, "range": "0.11 eV, 7% of their mean size (0.11 eV without RPBE)"}, "reaction_energy_eV": {"rev-vdW-DF2": 0.48, "r²SCAN+rVV10": 0.51, "optB88-vdW": 0.5, "RPBE": 0.58, "range": "0.10 eV, 19% of their mean size (0.03 eV without RPBE)", "signs": "agree"}, "rates": {"about": "By transition-state theory, at kT/h over the highest in free energy of the top and the two sides, with no tunnelling, diffusion or count of equivalent paths. Where two fragments meet, a constant is per site, and is to be multiplied by both coverages. The adsorbate's atoms vibrate harmonically on a rigid slab, with imaginary modes and those under 50 cm⁻¹ raised to that, which understates the entropy of what is loosely bound.", "°C": [200, 300, 400], "forward": {"rev-vdW-DF2_zero_point_change_to_the_top_eV": -0.19, "rev-vdW-DF2_prefactor_over_the_top_at_300_°C_per_s": "6.1e+12", "log10_rate_constant_per_s": {"rev-vdW-DF2": [-2.3, 0.4, 2.3], "r²SCAN+rVV10": [-3.5, -0.6, 1.5], "optB88-vdW": [-2.4, 0.3, 2.2], "RPBE": [-3.5, -0.6, 1.5], "range": [1.2, 1.0, 0.8], "range_without_RPBE": [1.2, 1.0, 0.8]}}, "backward": {"rev-vdW-DF2_zero_point_change_to_the_top_eV": -0.07, "rev-vdW-DF2_prefactor_over_the_top_at_300_°C_per_s": "1.4e+13", "log10_rate_constant_per_s": {"rev-vdW-DF2": [1.9, 3.9, 5.3], "r²SCAN+rVV10": [1.0, 3.2, 4.7], "optB88-vdW": [2.1, 4.0, 5.4], "RPBE": [1.8, 3.8, 5.3], "range": [1.1, 0.8, 0.7], "range_without_RPBE": [1.1, 0.8, 0.7]}}}, "in_rev-vdW-DF2": {"apart": {"CH2CC*": "C to 1 Si (×2)", "CHCC*": "C to 1 Ni and 2 Si; C to 1 Si", "H*": "H to 1 Si"}, "along_the_path": {"before": {"eV_against_the_top_on_the_structures_mesh": -1.6, "parting_C3–H5_Å": 1.1, "bonded": "C to 1 Si (×2)"}, "top": {"eV_against_the_top_on_the_structures_mesh": 0.0, "parting_C3–H5_Å": 1.78, "bonded": "C to 1 Si (×2); H to 1 Si"}, "after": {"eV_against_the_top_on_the_structures_mesh": -0.66, "parting_C3–H5_Å": 3.85, "bonded": "C to 1 Si (×2); H to 1 Si"}}, "at_the_top": {"bonds_to_the_slab_Å": {"C1–Si(s)": [1.8], "C3–Si(s)": [1.92], "H5–Si(s)": [1.67]}, "own_bonds_Å": {"C1–C2": 1.26, "C2–C3": 1.38, "C3–H4": 1.09}, "bader_charge_e": -1.83, "bader_charges_e": {"C1": -0.67, "C2": -0.33, "C3": -0.63, "H4": 0.08, "H5": -0.28}, "work_function_eV": {"clean": 4.74, "with_it": 4.86}, "largest_move_of_a_slab_atom_Å": 0.27, "wavenumbers_cm-1": "944i 118 174 257 361 464 523 567 648 822 1030 1096 1151 1905 3060", "structure_Å": "C1 0.00 0.00 1.65; C2 -1.19 0.27 1.94; C3 -2.48 0.72 1.79; H4 -3.17 0.89 2.63; H5 -1.91 2.33 1.29; Si(s) 0.75 0.00 0.01; Si(s) -3.10 0.14 0.07; Si(s) -1.28 3.27 0.06"}}, "run_times": ["a search for a fragment's poses with the learned potential PET-MAD (113 atoms): 607 s on 16 vCPUs (Intel Xeon).", "a search for a step's saddles with the learned potential PET-MAD (113 atoms): 1,772 s on 16 vCPUs (AMD EPYC).", "rev-vdW-DF2 search for a saddle and its ends in our DFT code, with the learned potential PET-MAD choosing the steps, 2 runs (113 atoms): 743 to 3,118 s each on 16 vCPUs (Intel Xeon).", "rev-vdW-DF2 relaxation of a slab in our DFT code (108 atoms): 33 s on 16 vCPUs (AMD EPYC).", "rev-vdW-DF2 single point on a slab in our DFT code, with a search for lower electronic states, 3 runs (108 to 113 atoms): 26 to 323 s each on 16 vCPUs (AMD EPYC).", "r²SCAN+rVV10 single point on a slab in our DFT code, with a search for lower electronic states, 2 runs (108 to 113 atoms): 128 to 174 s each on 16 vCPUs (AMD EPYC).", "optB88-vdW single point on a slab in our DFT code, with a search for lower electronic states, 2 runs (108 to 113 atoms): 47 to 56 s each on 16 vCPUs (AMD EPYC).", "RPBE single point on a slab in our DFT code, with a search for lower electronic states, 2 runs (108 to 113 atoms): 42 to 45 s each on 16 vCPUs (AMD EPYC).", "searches for saddles and their ends with a learned potential, and not DFT (113 atoms): 26 s on one shared H100.", "rev-vdW-DF2 force constants of an adsorbate by finite differences in our DFT code (113 atoms): 624 s on 16 vCPUs (AMD EPYC)."]}